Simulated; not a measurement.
{"formula": "Li2Sn(OH)6", "space_group": "P2_1/c", "property": "Mössbauer parameters", "of": {"nucleus": "119Sn"}, "method": {"name": "r²SCAN", "program": "dft", "known_error": "In our tests its isomer shifts missed 27 measured ones by 0.12 mm/s on average, and its splittings were typically a quarter off, and too large for tin(II)."}, "notes": ["The parameters are for atoms at rest. Velocities are for the γ ray of 23.87 keV. The splitting has the sign of eQVzz, for the excited level's tabulated quadrupole moment Q of −132 mb (Stone, IAEA, INDC(NDS)-0833, 2021).", "The isomer shift is against CaSnO₃ or SnO₂, from the density at the nucleus by a straight line that is fitted to the measured shifts of 27 sites. How well it ranks similar crystals hasn't been tested.", "Spin–orbit coupling is left out, which can move the gradients at and beside Sn. In our tests it moved some heavy elements' by next to nothing, and Bi's in Bi₂Se₃ by over half.", "The remaining notes are on the crystal's structure and ground state.", "The gap in r²SCAN is typically 20 to 30% too narrow, by our tests."], "values": {"sites": {"Sn": {"isomer_shift_mm_per_s": 0.06, "quadrupole_splitting_mm_per_s": -0.29, "Vzz_1e21_V_per_m2": 3.48, "asymmetry": 0.36, "Vzz_axis": "at 78° to its shortest bond (to O)"}}}, "structure": {"cell": {"a": 5.147, "b": 5.412, "c": 9.969, "beta": 113.88}, "sites": [["Li", "4e", 0.4434, 0.2438, 0.8447], ["Sn", "2a", 0, 0, 0], ["O", "4e", 0.0884, 0.2409, 0.8649], ["O", "4e", 0.2393, 0.7288, 0.9532], ["O", "4e", 0.387, 0.0911, 0.1645], ["H", "4e", 0.0565, 0.7425, 0.7349], ["H", "4e", 0.1575, 0.5627, 0.9314], ["H", "4e", 0.5003, 0.18, 0.1213]], "relaxed_in": "r²SCAN", "starting_structure": "a measured one from the Crystallography Open Database"}, "ground_state": {"method": "r²SCAN", "program": "dft", "energy_above_hull_meV_per_atom": 0, "magnetic_order": "none"}, "notes_on_the_results": {"notes": ["By Löwdin's projections, Sn's valence shell holds 0.81 s and 1.43 p electrons, of which the p orbital along the axis of Vzz holds 0.48 electrons, and the two across it 0.48 each on average. These counts move charge from anions to cations, so they compare only between sites with like neighbours, and to about 0.03 electron. In our tests an imbalance of under 0.2 electron followed the gradient poorly. In a few test crystals an s electron was worth about +3.6 mm/s of shift, and a p electron −0.4."]}, "run_times": {"this_property": ["r²SCAN single point with electric field gradients (30 atoms, 168 k-points): 6 s on 16 vCPUs (AMD EPYC).", "r²SCAN single point (30 atoms, 168 k-points): 11 s on 16 vCPUs (AMD EPYC).", "Together these used 4.5 vCPU-minutes."]}}